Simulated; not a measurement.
{"formula": "Sc6IrAl5", "space_group": "Cmmm", "property": "relaxed structure and formation energy", "method": {"name": "r²SCAN", "program": "dft", "known_error": "On alloys and other crystals with few anions or none in our tests, it missed measured formation enthalpies by 0.05 eV per atom and volumes by 1.5% on average. Its competing phases and elements may have used any of our builds. Put on one zero, their energies agreed within 0.13 meV per atom in nine of ten, but about one magnetic run in fifty ended in another state."}, "notes": ["A learned potential took the relaxation's first steps, and DFT finished it. No distortion of lower symmetry was looked for, except any that an order of spins or orbitals brings, so the crystal may be unstable against one.", "The values with spin–orbit coupling rest on a further run, with no atom moved. All the others leave it out.", "The hull is built from a list of measured and predicted phases of these elements, in the same method. Most of those were relaxed by a learned potential and then loosely by DFT, which in a few left the potential's cell as it was.", "In our tests the cohesive energies of 22 transition metals missed by 0.4 eV per atom on average, and a compound carries its elements' errors in proportion.", "The states at the Fermi level are averaged over about 0.1 eV.", "A label such as Sc1 counts that element's sites, in the structure's order.", "The formation energy is relative to hcp Sc (ferromagnetic in r²SCAN, unlike the real metal; the moments lower that metal by about 40 meV per Sc atom), fcc Ir and fcc Al.", "Our list of phases has no other structure of this formula, so none was compared."], "structure": {"cell": {"a": 4.744, "b": 14.216, "c": 6.64}, "sites": [["Sc", "4k", 0, 0, 0.2454], ["Sc", "8n", 0, 0.3379, 0.2453], ["Ir", "2b", 0.5, 0, 0], ["Al", "2c", 0.5, 0, 0.5], ["Al", "4i", 0, 0.1684, 0], ["Al", "4j", 0, 0.1706, 0.5]], "relaxed_in": "r²SCAN", "before_relaxation": {"source": "a calculated one from the Alexandria database", "space_group": "Cmmm", "cell": {"a": 4.753, "b": 14.251, "c": 6.653}, "sites": [["Sc", "4k", 0, 0, 0.2458], ["Sc", "8n", 0, 0.3376, 0.2454], ["Ir", "2b", 0.5, 0, 0], ["Al", "2c", 0.5, 0, 0.5], ["Al", "4i", 0, 0.1681, 0], ["Al", "4j", 0, 0.1705, 0.5]]}}, "values": {"formation_energy_eV_per_atom": -0.579, "energy_above_hull_meV_per_atom": 45, "cohesive_energy_eV_per_atom": 4.68, "band_gap_eV": 0.0, "states_at_fermi_level_per_eV_per_atom": 0.32, "unenhanced_sommerfeld_coefficient_mJ_per_K2_per_mol_of_atoms": 0.75, "density_g_per_cm3": 4.43, "volume_Å3_per_atom": 18.66, "magnetic_order": "none", "formation_energy_with_spin_orbit_eV_per_atom": -0.577, "band_gap_with_spin_orbit_eV": 0.0, "states_at_fermi_level_with_spin_orbit_per_eV_per_atom": 0.31, "dimensions_of_bonding": 3, "is_polar": false, "nearest_neighbours_Å": {"Sc–Ir": 2.82, "Sc–Al": 2.86}, "neighbours": {"Sc1": "2 Ir at 2.88 Å, 6 Al (2 at 2.90, 2 at 2.91 and 2 at 2.96 Å) and 6 Sc (1 at 3.26, 4 at 3.31 and 1 at 3.38 Å)", "Sc2": "1 Ir at 2.82 Å, 7 Al at 2.86 to 2.92 Å and 6 Sc at 3.26 to 3.45 Å", "Ir": "8 Sc (4 at 2.82 and 4 at 2.88 Å) and 6 Al (2 at 3.32 and 4 at 3.37 Å)", "Al1": "8 Sc (4 at 2.86 and 4 at 2.91 Å) and 2 Ir at 3.32 Å", "Al2": "8 Sc (4 at 2.88, 2 at 2.90 and 2 at 2.91 Å), 4 Al at 3.32 Å and 2 Ir at 3.37 Å", "Al3": "8 Sc (6 at 2.92 and 2 at 2.96 Å) and 6 Al (2 at 3.27, 2 at 3.32 and 2 at 3.39 Å)"}, "lowest_mixture_of_other_formulas": [{"formula": "Sc2Al", "space_group": "P6_3/mmc", "share_of_atoms": 0.5, "formation_energy_eV_per_atom": -0.376, "structure_is_from": "the Materials Project"}, {"formula": "Sc2IrAl3", "space_group": "P6_3/mmc", "share_of_atoms": 0.5, "formation_energy_eV_per_atom": -0.87, "structure_is_from": "OQMD"}], "energy_above_that_mixture_meV_per_atom": 45}, "notes_on_the_results": {"notes": ["The relaxed crystal is itself among the listed phases, one from Alexandria.", "No lower state came from starting with parallel spins."]}, "run_times": {"relaxation_and_ground_state": ["The learned potential PET-MAD, first guess at the structure, which DFT may not use (12 atoms): 12 s on 4 vCPUs (AMD EPYC).", "r²SCAN single point, 5 runs (12 atoms): from 12 s (144 k-points, light settings) to 28 s (144 k-points, spin-polarised, light settings) on 4 vCPUs (AMD EPYC), summing to 1.7 min.", "r²SCAN relaxation (12 atoms, 162 k-points, 5 steps): 7 s on 16 vCPUs (AMD EPYC).", "r²SCAN single point with band energies (12 atoms, 192 k-points, bands at 190 k-points): 11 s on 16 vCPUs (AMD EPYC).", "r²SCAN single point with density of states (12 atoms, 72 k-points, 576-point k-mesh for the density of states): 12 s on 16 vCPUs (AMD EPYC).", "r²SCAN+SOC single point with density of states (12 atoms, 72 k-points, 576-point k-mesh for the density of states): 28 s on 16 vCPUs (AMD EPYC).", "Together these used 23 vCPU-minutes."]}}